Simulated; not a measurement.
{"formula": "Cu2AuAlS4", "space_group": "I-42m", "property": "Bader charges", "method": {"name": "r²SCAN, with Bader's analysis of the density", "program": "our DFT code", "known_error": "In our tests on over 100 crystals, our DFT code's and VASP's mean charges of an element differed by 0.01 e in the median, and by about 0.3 e at most, in perchlorates, where our DFT code's match a calculation with all the electrons."}, "notes": ["A Bader charge is not an oxidation state: in a salt it's usually smaller, and in an alloy it also counts how the atoms share the space.", "Our own script averages the atoms' charges, and gives any maximum of the density on a bond between two like atoms of a non-metal or metalloid to those atoms.", "Electrons between the atoms, as in an electride, count as an atom's unless the density has a maximum there.", "The values leave out spin–orbit coupling."], "caution": "The crystal's structure or ground state is in some doubt; see the notes after the results.", "structure": {"cell": {"a": 5.392, "c": 10.474}, "sites": [["Cu", "4d", 0, 0.5, 0.25], ["Au", "2a", 0, 0, 0], ["Al", "2b", 0, 0, 0.5], ["S", "8i", 0.2349, 0.2349, 0.3682]], "relaxed_in": "r²SCAN", "starting_structure": "a calculated one from the Alexandria database"}, "values": {"mean_charges_e": {"Cu": 0.64, "Au": 0.28, "Al": 2.32, "S": -0.97}, "mean_basin_volumes_Å3": {"Cu": 13.1, "Au": 22.9, "Al": 5.3, "S": 24.5}}, "ground_state": {"method": "r²SCAN", "program": "our DFT code", "energy_above_hull_meV_per_atom": 99, "magnetic_order": "ferromagnetic", "kind_of_order_is_decided_in_this_method": false}, "notes_on_the_results": {"notes": ["The remaining notes are on the crystal's structure and ground state.", "The magnetic order is undecided, since the lowest states are too close to rank with confidence. DFT often gives a metal weak moments that the real one lacks, so this one's may not be real.", "The moments vanish in a run with spin–orbit coupling, so the magnetic order that is given may exist only without it."]}, "run_times": {"this_property": ["Our DFT code, r²SCAN single point with Bader charges (8 atoms, 600 k-points, spin-polarised): 3.4 min on 4 vCPUs (Intel Xeon)."]}}